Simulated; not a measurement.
{"title": "Dissociative adsorption, on bare Cu(100): AlMe₃ monomer dissociates at its bond to Me", "sort": "dissociative adsorption", "process": "Steps of this sort occur in chemical vapour and atomic layer deposition. These molecules and this surface are one of many combinations that were calculated for comparison, and need not be a working process.", "equation": "AlMe₃ → AlMe₂* + Me*", "notation": "A star marks what is bound to the surface. Me is methyl. AlMe₃ arrives as a monomer. Such compounds can form dimers or chains, and the energies leave out what it takes to part those.", "surface": "bare Cu(100)", "molecules": ["AlMe₃, trimethylaluminium (TMA)"], "series": [{"series": "on several surfaces: AlMe₃ monomer dissociates at its bond to Me", "what_changes": "the surface", "here": "bare Cu(100)"}], "method": {"slab": "The slab was cut from the bulk crystal, with 4 atomic layers. The lowest 2 are held at the bulk's places. The cell has r²SCAN+rVV10's own lattice constants. For this record DFT relaxed all but the 32 held atoms of the slab's 64 (Cu₆₄), in a periodic cell of 10.07 by 10.07 Å at 90° (1.01 nm²) that is 22.5 Å high.", "dft": "Plane-wave PAW DFT in our DFT code, with a cutoff of 510 eV (around which the plane waves fade out), a 4×4 mesh of k-points shifted from Γ by 0.5 and 0.5 of a step, Gaussian smearing of 0.2 eV and a dipole correction. Each gas is one molecule in a box, at the same cutoff. Structures were converged on r²SCAN+rVV10's own forces, to 0.03 eV/Å unless a doubt says otherwise, by our optimiser, in which a learned potential only chooses the next point. Each energy is then a single point with a search for lower electronic states, magnetic ones included. The values in rev-vdW-DF2 and RPBE are such single points on r²SCAN+rVV10's structures, and not those methods' own minima or saddles. RPBE has no dispersion term, so can put a state that dispersion binds, as it does a large adsorbed molecule, far too high.", "search": "Paths were searched with the potential PET-MAD (PET-MAD-S 1.6, learned from r²SCAN without spin), with D3(BJ) added. From 6 choices of reacting atoms it relaxed 209 poses with the bonds half made, tried to climb from 21 of them to saddles, and drove the bonds from 20 other starts, and found 18 paths, repeats included. The choices were of these sorts: over one Cu atom; with the molecule's Al brought to a Cu atom bonded to eight Cu, and its C to a Cu atom bonded to eight Cu. A second learned potential made 136 further searches for saddles and relaxed 200 poses of the adsorbed gas. 5 of the lowest paths were then tried in DFT. The record gives one that runs downhill from the gas if there is one, and otherwise the lowest, preferring those without side reactions. Each saddle has a negative curvature in DFT, and was followed down on both sides. A lower path, or another reaction altogether, may exist. Any barrier between the gas and the path's start wasn't searched for in DFT.", "zero_point_terms": "They are harmonic, from the vibrations of 15 atoms at and around the reacting bonds, with all the others held. Each is for r²SCAN+rVV10's own states, and needn't suit a method whose value is between others.", "warnings": "The optimiser's points go through the program's interface for dynamics, which can warn of a trajectory's energy whenever the search jumps to an unrelated structure. A real change of electronic state at a given structure shows against its single point, and is then listed as a doubt."}, "known_errors": ["This sort of step missed our check against measurements. Against 10 barriers from the gas to the dissociation of H₂, CH₄ and NH₃ on elemental metals, derived from experiments, r²SCAN+rVV10 was off by 0.34 eV on average (55% of their mean size), and too low in 9. Of 24 differences over 0.3 eV between those cases, r²SCAN+rVV10 had the right sign in 24, and was off by 0.26 eV (35%) on average. Most of the references are for a rigid face, where ours relaxes. That of H₂ on Ru is on the way in from the gas, where ours is a later saddle. No precursor was checked.", "In 97 random steps of this kind, searched with one potential, a second search with twice the tries found a path more than 0.1 eV lower, or one with no barrier, in 16, where barriers averaged 0.9 eV. Three slower ones hadn't ended, and neither search can find a mechanism that wasn't among its routes.", "On our structures, mostly of non-metals, VASP's single points repeated 133 of r²SCAN+rVV10's barriers to 0.008 eV on average (1% of their mean size), and 159 reaction energies to 0.012 eV (1%). A finer k-mesh moved such values by under 0.01 eV on average (under 1%), and by 0.17 eV at most.", "Energies are electronic ones, extrapolated to no smearing, with no zero-point, thermal or entropy terms and no spin–orbit coupling. They hold for this slab and coverage, and the slab's size wasn't varied for this case."], "doubts": ["Some of these results are doubtful; see the notes after them."], "reacting_bonds": {"site_and_mechanism": "with the molecule's Al brought to a Cu atom bonded to eight Cu, and its C to a Cu atom bonded to eight Cu", "bonds_to_break": ["Al65–C70"], "pairs_that_the_search_drew_together": ["Al65–Cu64", "C70–Cu49"]}, "outcome": "One saddle was found on the path.", "values": [{"quantity": "barrier", "definition": "The energy of the saddle less that of the path's start.", "eV": {"r²SCAN+rVV10": 0.29, "rev-vdW-DF2": 0.29, "RPBE": 0.28}, "agreement": "The slab's 2 methods with dispersion span 0.00 eV, or 0% of r²SCAN+rVV10's value.", "zero_point_term_to_add_eV": {"r²SCAN+rVV10": -0.03}}, {"quantity": "saddle's energy from the gas", "definition": "The energy of the saddle less that of the reactants apart. It's negative where the saddle lies below the gas's level.", "eV": {"r²SCAN+rVV10": -1.11, "rev-vdW-DF2": -0.66, "RPBE": 0.48}, "agreement": "The slab's 2 methods with dispersion agree on the sign, and span 0.45 eV, or 41% of r²SCAN+rVV10's value. RPBE, without dispersion, has the opposite sign to r²SCAN+rVV10.", "zero_point_term_to_add_eV": {"r²SCAN+rVV10": -0.01}}, {"quantity": "reverse barrier", "definition": "The energy of the saddle less that of the path's end.", "eV": {"r²SCAN+rVV10": 0.15, "rev-vdW-DF2": 0.13, "RPBE": 0.18}, "agreement": "The slab's 2 methods with dispersion span 0.02 eV, or 13% of r²SCAN+rVV10's value.", "zero_point_term_to_add_eV": {"r²SCAN+rVV10": -0.01}}, {"quantity": "largest rise", "definition": "Each method's own largest rise from one state to a later one, between the reactants and the products, among the states that it calculated. In r²SCAN+rVV10 it's from the path's start to the saddle.", "eV": {"r²SCAN+rVV10": 0.29, "rev-vdW-DF2": 0.29, "RPBE": 0.48}, "agreement": "The slab's 2 methods with dispersion span 0.00 eV, or 0% of r²SCAN+rVV10's value.", "zero_point_term_to_add_eV": {"r²SCAN+rVV10": -0.03}}, {"quantity": "adsorption energy", "definition": "The energy of the path's start less that of the reactants apart. It's negative where the gas binds, before it reacts. Only places near the reacting sites were searched.", "eV": {"r²SCAN+rVV10": -1.4, "rev-vdW-DF2": -0.95, "RPBE": 0.2}, "agreement": "The slab's 2 methods with dispersion agree on the sign, and span 0.45 eV, or 32% of r²SCAN+rVV10's value. RPBE, without dispersion, has the opposite sign to r²SCAN+rVV10.", "zero_point_term_to_add_eV": {"r²SCAN+rVV10": 0.01}}, {"quantity": "reaction energy", "definition": "The energy of the path's end less that of the reactants apart. It's negative where the step releases energy. The product is the minimum in which this path ends, and may not be the lowest.", "eV": {"r²SCAN+rVV10": -1.25, "rev-vdW-DF2": -0.79, "RPBE": 0.3}, "agreement": "The slab's 2 methods with dispersion agree on the sign, and span 0.46 eV, or 37% of r²SCAN+rVV10's value. RPBE, without dispersion, has the opposite sign to r²SCAN+rVV10.", "zero_point_term_to_add_eV": {"r²SCAN+rVV10": -0.01}}], "rate_constants": {"about": "log₁₀ of rates in s⁻¹ over one saddle at one site, by harmonic transition-state theory. Each takes its method's energies, and r²SCAN+rVV10's quantum vibrations of the atoms that the zero-point terms cover, with those under 50 cm⁻¹ raised to that. The spread is that of the methods with dispersion. It isn't the whole error, since tunnelling, other paths, anharmonic motion and the other atoms' entropy are left out. None is given where a barrier is too low for the theory, or from a molecule that the method binds by under 3kT. They haven't been checked against measurements, and aren't rates of growth or etching.", "tables": [{"of": "From the path's start over the saddle. The molecule can desorb instead, so this doesn't rank gases by how readily they react.", "rates": [{"celsius": 100, "log10_per_second": {"r²SCAN+rVV10": 9.0, "rev-vdW-DF2": 9.1, "RPBE": null}, "spread_in_decades": 0.1}, {"celsius": 200, "log10_per_second": {"r²SCAN+rVV10": 9.8, "rev-vdW-DF2": 9.8, "RPBE": null}, "spread_in_decades": 0.0}, {"celsius": 300, "log10_per_second": {"r²SCAN+rVV10": 10.3, "rev-vdW-DF2": 10.4, "RPBE": null}, "spread_in_decades": 0.1}, {"celsius": 400, "log10_per_second": {"r²SCAN+rVV10": 10.7, "rev-vdW-DF2": 10.7, "RPBE": null}, "spread_in_decades": 0.0}]}, {"of": "Backwards from the path's end over the saddle.", "rates": [{"celsius": 100, "log10_per_second": {"r²SCAN+rVV10": 10.4, "rev-vdW-DF2": 10.7, "RPBE": 10.0}, "spread_in_decades": 0.3}, {"celsius": 200, "log10_per_second": {"r²SCAN+rVV10": 10.9, "rev-vdW-DF2": 11.0, "RPBE": 10.5}, "spread_in_decades": 0.1}, {"celsius": 300, "log10_per_second": {"r²SCAN+rVV10": 11.1, "rev-vdW-DF2": 11.3, "RPBE": 10.9}, "spread_in_decades": 0.2}, {"celsius": 400, "log10_per_second": {"r²SCAN+rVV10": 11.3, "rev-vdW-DF2": 11.5, "RPBE": 11.1}, "spread_in_decades": 0.2}]}]}, "notes": ["Where two minima follow each other on the path, the saddle between them wasn't located. They can differ in conformation or in bonding.", "A separate search over sites and conformers found no product of this equation alone that lies more than 0.05 eV below this path's."], "states": {"about": "All of these are r²SCAN+rVV10's, unless a key names another method. An atom's number is its place in the cell, and a bonded neighbour is any atom within about 1.3 times the sum of the covalent radii, which at a saddle can be a mere contact. Energies count from the surface before the step, with any arriving gas far away. An imaginary wavenumber is from DFT's curvature along a direction that the optimiser's model gave, so its size is a lower limit. Where a molecule has no bound empty level, its LUMO is a state of its box. A d band's centre is taken from 10 eV below the Fermi level to 5 eV above. The dipole is the whole cell's, and is positive where its positive end is on top.", "in_order": [{"state": "the surface before the step", "is": "a minimum", "bonded_neighbours_Å": {"Cu49": "8 Cu at 2.49 to 2.52", "Cu64": "8 Cu at 2.49 to 2.52"}, "bader_charges_e": {"Cu49": -0.02, "Cu64": -0.02}, "work_function_eV": 4.66, "d_band_centres_from_the_fermi_level_eV": {"Cu49": -2.52, "Cu64": -2.52}, "dipole_e_Å": 0.01}, {"state": "the arriving gas", "is": "a molecule of AlC₃H₉", "lengths_Å": {"Al65–C70": 1.95}, "bonded_neighbours_Å": {"Al65": "C66 1.95, C70 1.95, C74 1.95", "C70": "H71 1.09, H72 1.09, H73 1.10, Al65 1.95"}, "bader_charges_e": {"Al65": 2.35, "C70": -0.75}, "homo_lumo_gap_eV": {"r²SCAN+rVV10": 5.74}}, {"state": "the path's start", "is": "a minimum", "energy_eV": -1.4, "lengths_Å": {"Al65–C70": 2.12, "Al65–Cu64": 2.74, "C70–Cu49": 2.17}, "bonded_neighbours_Å": {"Cu49": "C70 2.17, Al65 2.45, 8 Cu at 2.51 to 2.62", "Cu64": "8 Cu at 2.47 to 2.53, Al65 2.74", "Al65": "C74 1.97, C66 2.03, C70 2.12, Cu49 2.45, Cu61 2.53, Cu52 2.68, Cu64 2.74", "C70": "H73 1.09, H72 1.09, H71 1.11, Al65 2.12, Cu49 2.17"}, "bader_charges_e": {"Cu49": 0.0, "Cu64": -0.1, "Al65": 2.21, "C70": -0.64, "sum over the atoms from the gas": 0.15}, "work_function_eV": 4.24, "dipole_e_Å": 0.23, "other_bonds_since_the_reactants": "Cu49–Al65, Cu52–Al65, Cu61–Al65 and Cu61–C66 formed"}, {"state": "the saddle", "is": "a saddle", "energy_eV": -1.11, "lengths_Å": {"Al65–C70": 3.29, "Al65–Cu64": 2.5, "C70–Cu49": 2.2}, "imaginary_wavenumber_per_cm": 79, "bonded_neighbours_Å": {"Cu49": "C70 2.20, 8 Cu at 2.45 to 2.61, Al65 2.69", "Cu64": "8 Cu at 2.46 to 2.54, Al65 2.50", "Al65": "C74 1.96, C66 2.02, Cu64 2.50, Cu52 2.53, Cu61 2.54, Cu49 2.69", "C70": "H71 1.09, H72 1.10, H73 1.10, Cu50 2.07, Cu49 2.20"}, "bader_charges_e": {"Cu49": 0.04, "Cu64": -0.32, "Al65": 2.04, "C70": -0.39, "sum over the atoms from the gas": 0.23}, "work_function_eV": 4.29, "dipole_e_Å": 0.2, "other_bonds_since_the_reactants": "Cu50–C70, Cu52–Al65 and Cu61–Al65 formed"}, {"state": "intermediate 1", "is": "a minimum", "energy_eV": -1.11, "lengths_Å": {"Al65–C70": 3.56, "Al65–Cu64": 2.48, "C70–Cu49": 2.34}, "other_bonds_since_the_reactants": "Cu49–Al65, Cu50–C70, Cu52–Al65, Cu61–Al65 and Cu61–C66 formed"}, {"state": "the path's end", "is": "a minimum", "energy_eV": -1.25, "lengths_Å": {"Al65–C70": 4.7, "Al65–Cu64": 2.54, "C70–Cu49": 3.47}, "bonded_neighbours_Å": {"Cu49": "8 Cu at 2.46 to 2.57, Al65 2.60", "Cu64": "8 Cu at 2.48 to 2.55, Al65 2.54", "Al65": "C74 1.96, C66 2.03, Cu61 2.51, Cu52 2.51, Cu64 2.54, Cu49 2.60", "C70": "H71 1.09, H73 1.10, H72 1.11, Cu50 2.06, Cu54 2.16"}, "bader_charges_e": {"Cu49": -0.21, "Cu64": -0.28, "Al65": 2.05, "C70": -0.37, "sum over the atoms from the gas": 0.26}, "work_function_eV": 4.29, "dipole_e_Å": 0.2, "other_bonds_since_the_reactants": "Cu49–Al65, Cu50–C70, Cu52–Al65, Cu54–C70, Cu61–Al65 and Cu61–C66 formed"}]}, "structures": {"about": "Positions in Å of the reacting groups and the atoms that hold them, with the vacuum along +z. The slab is periodic in its plane, so two bonded atoms may be printed a cell apart. The minima and saddles are r²SCAN+rVV10's.", "the path's start": "Cu49 5.09 5.04 11.50; Cu50 5.03 7.59 11.29; Cu52 5.02 2.49 11.31; Cu54 7.56 7.55 11.29; Cu61 2.47 5.03 11.47; Cu64 2.53 2.50 11.30; Al65 3.84 3.88 13.27; C66 2.19 4.94 13.80; H67 2.61 5.53 14.62; H68 1.50 4.20 14.21; H69 1.56 5.67 13.26; C70 5.43 5.24 13.63; H71 5.06 4.98 14.64; H72 5.36 6.34 13.61; H73 6.48 4.95 13.65; C74 4.10 2.31 14.43; H75 4.09 2.62 15.48; H76 3.31 1.58 14.29; H77 5.05 1.80 14.25", "the saddle": "Cu49 5.07 5.10 11.48; Cu50 5.04 7.54 11.41; Cu52 5.00 2.56 11.32; Cu54 7.59 7.56 11.28; Cu61 2.48 4.99 11.45; Cu64 2.52 2.45 11.29; Al65 3.67 3.59 13.20; C66 2.24 4.83 13.90; H67 2.73 5.36 14.72; H68 1.49 4.15 14.32; H69 1.66 5.59 13.35; C70 5.23 6.48 13.18; H71 4.31 6.66 13.73; H72 5.96 7.26 13.46; H73 5.69 5.56 13.57; C74 4.66 2.80 14.70; H75 5.05 3.59 15.36; H76 3.98 2.19 15.30; H77 5.49 2.16 14.39", "the path's end": "Cu49 5.07 4.99 11.31; Cu50 5.06 7.56 11.42; Cu52 5.03 2.52 11.31; Cu54 7.51 7.56 11.42; Cu61 2.52 5.03 11.47; Cu64 2.52 2.48 11.31; Al65 3.79 3.68 13.17; C66 2.56 5.14 13.85; H67 3.23 5.76 14.46; H68 1.89 4.59 14.52; H69 1.91 5.86 13.32; C70 6.20 7.71 13.13; H71 5.95 8.68 13.57; H72 7.26 7.51 13.41; H73 5.63 6.92 13.63; C74 4.56 2.74 14.71; H75 5.08 3.45 15.36; H76 3.77 2.27 15.29; H77 5.28 1.97 14.41"}, "notes_on_the_results": {"doubts": ["At the saddle none of the step's own bonds is clearly forming or breaking: each is either well beyond a bond's length or little changed by the unstable mode, in which H73 moves most. So it's either a very loose saddle or that of another motion on the way, such as a group's turning. Values that rest on it are this path's, and a better path may lie lower."]}, "run_times": ["search for the step's paths with the learned potential PET-MAD and D3(BJ) (77 atoms): 3,266 s on 16 vCPUs (AMD EPYC).", "first guesses at the step's saddles with the learned potential PET-MAD and D3(BJ) (77 atoms): 388 s on 16 vCPUs (AMD EPYC).", "searches for saddles and their ends with a learned potential, and not DFT, 3 runs (77 atoms): 8 to 221 s each on one shared H100.", "turning groups about their bonds, with no energies: 2 s on 4 vCPUs (AMD EPYC).", "relaxations with a learned potential, and not DFT, 2 runs (77 atoms): 31 to 57 s each on one shared H100.", "checks of the proposed structures with the learned potential PET-MAD and D3(BJ), 2 runs (77 atoms): 14 to 139 s each on 8 vCPUs (AMD EPYC).", "r²SCAN+rVV10 relaxation in our DFT code, with the learned potential PET-MAD choosing the steps, 5 runs (64 to 77 atoms): 81 to 1,131 s each on 16 vCPUs (AMD EPYC, Intel Xeon).", "r²SCAN+rVV10 single point in our DFT code, with a search for lower electronic states, 9 runs (64 to 77 atoms): 419 to 1,509 s each on 16 vCPUs (AMD EPYC, Intel Xeon).", "r²SCAN+rVV10 relaxation of a molecule in our DFT code, with the learned potential PET-MAD choosing the steps (13 atoms): 20 s on 8 vCPUs (AMD EPYC).", "r²SCAN+rVV10 single point of a molecule in our DFT code, with a search for lower electronic states (13 atoms): 33 s on 8 vCPUs (AMD EPYC).", "r²SCAN+rVV10 search for saddles and their ends in our DFT code, with the learned potential PET-MAD choosing the steps (77 atoms): 7,619 s on 16 vCPUs (AMD EPYC).", "search for the lowest product with the learned potential PET-MAD and D3(BJ) (77 atoms): 338 s on 16 vCPUs (AMD EPYC).", "rev-vdW-DF2 single point of a molecule in our DFT code, with a search for lower electronic states (13 atoms): 16 s on 8 vCPUs (AMD EPYC).", "RPBE single point of a molecule in our DFT code, with a search for lower electronic states (13 atoms): 9 s on 8 vCPUs (AMD EPYC).", "rev-vdW-DF2 single point in our DFT code, with a search for lower electronic states (64 atoms): 238 s on 16 vCPUs (AMD EPYC).", "RPBE single point in our DFT code, with a search for lower electronic states (64 atoms): 274 s on 16 vCPUs (AMD EPYC).", "rev-vdW-DF2 single points on 3 structures in our DFT code, with a search for lower electronic states (77 atoms): 1,043 s on 16 vCPUs (AMD EPYC).", "RPBE single points on 3 structures in our DFT code, with a search for lower electronic states (77 atoms): 1,419 s on 16 vCPUs (AMD EPYC 9755).", "r²SCAN+rVV10 force constants by finite differences in our DFT code, 4 runs (64 to 77 atoms): 265 to 8,950 s each on 16 vCPUs (AMD EPYC, Intel Xeon).", "r²SCAN+rVV10 force constants by finite differences in our DFT code (13 atoms): 259 s on 8 vCPUs (AMD EPYC)."]}